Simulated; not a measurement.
{"formula": "La2Ir2Te", "space_group": "P6_3/mmc", "property": "electric field gradients and quadrupole couplings", "method": {"name": "r²SCAN+rVV10", "program": "dft", "known_error": "These runs use's own PAW data, which differ from the ground state's."}, "notes": ["The gradients are for atoms at rest. Vzz is the tensor's principal value of largest size. A coupling is the size of eQVzz/h, for the isotope's tabulated quadrupole moment Q (Stone, IAEA, INDC(NDS)-0833, 2021).", "Spin–orbit coupling is left out, which can move the gradients at and beside Ir and Te. In our tests it moved some heavy elements' by next to nothing, and Bi's in Bi₂Se₃ by over half."], "caution": "Some of these results are doubtful; see the notes after them.", "values": {"sites": {"La": {"Vzz_1e21_V_per_m2": -6.93, "asymmetry": 0.0, "isotope": "139La", "quadrupole_coupling_size_MHz": 34.5, "highest_NQR_line_MHz": 7.4}, "Ir": {"Vzz_1e21_V_per_m2": 15.3, "asymmetry": 0.0, "Vzz_axis": "along c", "isotope": "191Ir", "quadrupole_coupling_size_MHz": 303, "highest_NQR_line_MHz": 151}, "Te": {"Vzz_1e21_V_per_m2": 5.95, "asymmetry": 0.0}}}, "structure": {"cell": {"a": 4.37, "c": 16.53}, "sites": [["La", "4e", 0, 0, 0.115], ["Ir", "4f", "1/3", "2/3", 0.5017], ["Te", "2c", "1/3", "2/3", 0.25]], "relaxed_in": "r²SCAN+rVV10", "starting_structure": "a guess, made by putting other elements into another crystal's structure, and relaxing or resizing it with learned potentials"}, "ground_state": {"method": "r²SCAN+rVV10", "program": "dft", "energy_above_hull_meV_per_atom": 3, "magnetic_order": "none"}, "notes_on_the_results": {"notes": ["By Löwdin's projections in the DFT code, Ir's d orbitals hold 8.02 electrons, and dxy + dx²−y² − (dxz + dyz)/2 − dz² is −0.32, with z along the axis of Vzz. These counts move charge from anions to cations, so they compare only between sites with like neighbours, and to about 0.03 electron. A positive imbalance makes Vzz more positive, but uneven p orbitals, which aren't counted, often outweigh it.", "The gradient at Ir is less sure than the known error says.", "At La and Te, a coarser mesh of k-points may change the gradient by up to a quarter, or by 0.04 × 10²¹ V/m² where it is small."]}, "run_times": {"this_property": ["r²SCAN+rVV10 single point with electric field gradients (10 atoms, 1,805 k-points): 2.8 min on 4 vCPUs (Intel Xeon).", "r²SCAN+rVV10 single point with electric field gradients on a coarser k-mesh as a check (10 atoms, 900 k-points): 64 s on 4 vCPUs (Intel Xeon).", "r²SCAN+rVV10 single point (10 atoms, 363 k-points): 34 s on 4 vCPUs (AMD EPYC).", "Together these used 18 vCPU-minutes."]}}